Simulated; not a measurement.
{"formula": "LiTa3O8", "space_group": "C2/c", "property": "point defect", "of": {"defect": "interstitial Ta"}, "method": {"name": "r²SCAN supercell at one k-point, searched from several starting structures in PBEsol, corrected for its size, and set against HSE06's band edges", "program": "VASP 6.6.1, with our DFT code for the band edges and the permittivity, and pydefect 0.10.1 for the correction"}, "notes": ["Charges from +5 to +1 were calculated, in a supercell of 96 atoms whose images lie 10.1 Å apart. There, at one mean-value k-point, away from Γ, VASP relaxed 14 defect structures with PBEsol, and then, with r²SCAN, the best at each charge that the defect held. A relaxation stops, often at its first step in the second functional, once it is predicted to gain under 4 meV more in the first or 8 meV in the second, and that gain is counted. One that runs out of steps may have up to 50 meV left. The size correction (after Kumagai and Oba) uses a static permittivity of 24 to 30 by axis.", "The remaining notes are on the crystal's structure and ground state.", "In a wide-gap oxide of Ti, V, Nb, Ta, Mo or W, the gap in r²SCAN is typically 0 to 15% below the measured edge of absorption, by our tests."], "caution": "Some of these results are doubtful; see the notes after them.", "structure": {"cell": {"a": 9.429, "b": 11.566, "c": 5.045, "beta": 90.94}, "sites": [["Li", "4e", 0, 0.1572, 0.25], ["Ta", "4e", 0, 0.6692, 0.25], ["Ta", "8f", 0.2406, 0.0868, 0.7463], ["O", "8f", 0.1166, 0.3219, 0.0754], ["O", "8f", 0.1167, 0.1969, 0.6048], ["O", "8f", 0.1325, 0.4365, 0.5817], ["O", "8f", 0.1461, 0.0491, 0.064]], "relaxed_in": "r²SCAN", "starting_structure": "a measured one from the Crystallography Open Database"}, "values": {"host_band_gap_eV": 4.94, "stable_charges": [5, 3, 2], "further_charges_may_be_stable": true, "transition_levels": [{"charges": "+5/+3", "above_valence_band_eV": 3.54, "below_conduction_band_eV": 1.4}, {"charges": "+3/+2", "above_valence_band_eV": null, "below_conduction_band_eV": null}], "formation_energy_with_fermi_level_at_valence_band_top_eV": {"+5": -16.13, "+4": -12.38, "+3": -9.04, "+2": null}, "formation_energy_with_fermi_level_in_mid_gap_eV": -3.78, "growth_for_these_energies": {"favours_the_defect": "most", "chemical_potentials_from_elements_at_0_K_eV": {"Ta": -0.39}, "in_equilibrium_with": ["solid LiTa₄O₈ (structure by analogy)"]}, "opposite_growth": {"chemical_potentials_from_elements_at_0_K_eV": {"Ta": -8.12}, "in_equilibrium_with": ["O₂ gas at 1000 K and 1 bar", "solid LiTaO₃ from the Materials Project"], "adds_to_formation_energy_eV": 7.73}, "capture_of_a_carrier": {"charge_before": 3, "captures": "hole", "zero_phonon_line_eV": 3.33, "relaxation_energy_eV": 0.89, "mean_phonon_energy_meV": 70, "huang_rhys_factor": 12.7, "classical_barrier_to_nonradiative_capture_eV": 1.67, "emission_peak_if_radiative_eV": 2.44, "emission_width_at_300_K_eV": 0.63}}, "ground_state": {"method": "r²SCAN", "program": "our DFT code", "energy_above_hull_meV_per_atom": 0, "magnetic_order": "none"}, "notes_on_the_results": {"notes": ["Aligned by the mean electrostatic potential, HSE06's valence-band top lies 0.70 eV below r²SCAN's, and its conduction-band bottom 0.33 eV above r²SCAN's, whose gap is 3.91 eV with the supercell's settings. These values leave out spin–orbit coupling, which narrows the ground state's gap by 0.03 eV. Unless it is said below, a deep level stays put while those edges move, so its depth changes by that edge's shift.", "The level (+5/+3) takes more than one electron at once (negative U), and there the charge +4 lies 0.21 eV higher. The level (+3/+2) isn't settled: at a charge of +2, its electron might trap itself in so polar a crystal, and no distortion that would trap it was calculated. It isn't known whether the defect can turn negative. At a charge of +1 the electron has a wide orbital made of the band's own states, so that electron's energy is counted from the conduction-band bottom, and moves with it from r²SCAN to HSE06.", "At a charge of +3, it has 6 O at 2.04 Å. At a charge of +1, it has 6 O at 2.00 to 2.07 Å. At a charge of +5, it has 6 O at 1.85 to 2.18 Å, and one Ta atom has moved 2.0 Å away from it.", "From its element at 0 K, whatever else that would form, it costs 0.39 eV less.", "At a charge of +3 the defect can capture a hole from the valence-band top, which frees 3.33 eV. The atoms then move, by 2.7 amu^½ Å in mass-weighted distance, and give 0.89 eV to phonons, so the emission peaks at 2.44 eV. Of that relaxation, 0.32 eV is the correction for the cell's size, mostly for the ions' polarisation beyond it. The motion and its forces are only those within the cell. By the forces that set off that motion, the phonons' mean energy is 70 meV, and so the Huang–Rhys factor is 13. That makes the band 0.59 eV wide at half its height in the cold, and 0.63 eV at 300 K. The two states' parabolas cross 1.7 eV up, which is the classical barrier to capture without light. Any error in HSE06's gap passes into these energies. This capture is at the level (+4/+3), 3.33 eV above the valence-band top and 1.61 eV below the conduction-band bottom. That isn't among the levels above, since the state at a charge of +4 misses being stable by 0.21 eV where it comes nearest. In that state, with one unpaired electron and 42% of the atoms' spin on one Ta, it has 6 O at 1.98 to 2.05 Å. Stiff modes rule the phonons' mean energy, so the Huang–Rhys factor is a lower bound. The hole is taken from its band's edge, though by this method it first traps itself in this crystal, by 0.77 eV, which would lower the zero-phonon line by as much. In our tests in GaN, this method's emission peaks were 0.15 to 0.9 eV too low.", "Where Ta has a partly filled d or f shell, its levels are less sure, since r²SCAN misplaces such a shell. At a charge of +5 the correction for the cell's size is 2.0 eV. It takes the charge as a point, and hasn't been tested here at so high a charge, so what rests on that state is less sure than usual.", "These further numbers aren't settled. By r²SCAN's own states, at +5, +4, +3 and +1, (+3/+1) lies 0.16 eV below the conduction-band bottom. A carrier in a wide orbital is counted from its band edge there, and moves with it from r²SCAN to HSE06. The energy of so spread an electron depends on the cell. At its one k-point, the perfect crystal's lowest empty level lies 0.11 eV above the conduction-band bottom. With a calculated band mass of 1.3 free-electron masses, a hydrogen-like model would bind the electron at a charge of +2 by roughly 0.23 eV. With a calculated band mass of 1.3 free-electron masses, a hydrogen-like model would bind the electron at a charge of 0 by roughly 0.026 eV.", "Whether a charge more negative than +2 is stable isn't known, since that turns on an energy that this method can't give.", "These numbers aren't settled, and are only for information. With the Fermi level at the valence-band top, the formation energy came out at −4.33 eV or less at a charge of +2, 0.53 eV at +1 and 5.44 eV or less at 0. A bound isn't a run's energy, but that of the next charge with a weakly bound carrier added.", "O₂ is taken as no richer than at 1000 K and 1 bar, and all else is at 0 K. With the Fermi level less than 3.23 eV above the valence-band top its energy is below zero, so it would form until it had pushed the Fermi level back.", "The size correction reaches 2.0 eV, so the energy at a charge of +5 and +4 is less sure. Each charge's spin was chosen at a k-point that splits degenerate levels, and in PBEsol unless another came close there, so a higher one may be the true one. Only its likeliest places were calculated, so a lower one may have been missed. Only the nearest neighbours are listed, so longer bonds may be left out. In such a compound of Ta, HSE06's gap may be too wide as well as too narrow, and the levels' depths err with it. The edges' error also passes into the formation energies of charged states, and of those with a shallow or localised carrier.", "The remaining notes are on the crystal's structure and ground state.", "The crystal's relaxation moved far from the starting structure."], "on_the_method": {"known_error": "This sort of defect wasn't checked systematically, but donors' levels deeper than 0.1 eV were 0.4 eV from measured ones on average, and anion vacancies' 0.6 eV; formation energies were 0.5 eV off for Schottky and Frenkel pairs, nearly all in halides, and a like calculation of neutral oxygen vacancies was 0.8 eV off."}}, "run_times": {"this_property": ["Our DFT code, r²SCAN single point (24 atoms, 36 k-points): 11 s on 4 vCPUs (AMD EPYC).", "Our DFT code, HSE06 single point with band energies (24 atoms, 24 k-points, bands at 3 k-points): 90 s on 16 vCPUs (AMD EPYC).", "Our DFT code, r²SCAN single point with band energies (24 atoms, 90 k-points, bands at 4 k-points): 9 s on 16 vCPUs (AMD EPYC).", "Our DFT code, r²SCAN DFPT Γ-point phonons, permittivity and Born charges with their ground state (24 atoms, 36 k-points, further k-points of its own for the field's response): 46 s on 16 vCPUs (AMD EPYC).", "pydefect, finite-size charge corrections, 20 runs: 2 to 4 s each on 4 vCPUs, summing to 48 s.", "Its runs, timed or not, include those on the perfect crystal, and any on an element, but not those behind its hull of competing phases."]}}